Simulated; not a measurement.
{"formula": "In2GaBi", "space_group": "P2_1/m", "property": "Bader charges", "method": {"name": "r²SCAN+rVV10, with Bader's analysis of the density", "program": "our DFT code", "known_error": "In our tests on over 100 crystals, our DFT code's and VASP's mean charges of an element differed by 0.01 e in the median, and by about 0.3 e at most, in perchlorates, where our DFT code's match a calculation with all the electrons."}, "notes": ["A Bader charge is not an oxidation state: in a salt it's usually smaller, and in an alloy it also counts how the atoms share the space.", "Our own script averages the atoms' charges, and gives any maximum of the density on a bond between two like atoms of a non-metal or metalloid to those atoms.", "Electrons between the atoms, as in an electride, count as an atom's unless the density has a maximum there.", "The values leave out spin–orbit coupling."], "values": {"mean_charges_e": {"In": 0.16, "Ga": -0.14, "Bi": -0.18}, "mean_basin_volumes_Å3": {"In": 25.6, "Ga": 20.6, "Bi": 32.2}}, "structure": {"cell": {"a": 4.342, "b": 9.453, "c": 5.402, "beta": 110.32}, "sites": [["In", "4f", 0.1689, 0.0549, 0.2861], ["Ga", "2e", 0.8152, 0.25, 0.5445], ["Bi", "2e", 0.489, 0.25, 0.9466]], "relaxed_in": "r²SCAN+rVV10", "starting_structure": "a calculated one from the Alexandria database"}, "ground_state": {"method": "r²SCAN+rVV10", "program": "our DFT code", "energy_above_hull_meV_per_atom": 101, "magnetic_order": "none"}, "run_times": {"this_property": ["Our DFT code, r²SCAN+rVV10 single point with Bader charges (8 atoms, 432 k-points): 23 s on 16 vCPUs (Intel Xeon)."]}}